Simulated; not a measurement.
{"formula": "BaRuAl3", "space_group": "Pm-3m", "property": "Mössbauer parameters", "of": {"nucleus": "99Ru"}, "method": {"name": "r²SCAN", "program": "dft", "known_error": "In our tests its isomer shifts missed 11 measured ones by 0.06 mm/s on average, of a range of 1.9."}, "notes": ["The parameters are for atoms at rest. Velocities are for the γ ray of 89.4 keV.", "The isomer shift is against Ru metal, from the density at the nucleus by a straight line that is fitted to the measured shifts of 11 sites. Four of those are complex ions, which we calculated in salts of our own choice."], "values": {"sites": {"Ru": {"isomer_shift_mm_per_s": -0.17, "quadrupole_coupling_mm_per_s": 0}}}, "structure": {"cell": {"a": 4.825}, "sites": [["Ba", "1a", 0, 0, 0], ["Ru", "1b", 0.5, 0.5, 0.5], ["Al", "3c", 0, 0.5, 0.5]], "relaxed_in": "r²SCAN", "starting_structure": "a calculated one from the Alexandria database"}, "ground_state": {"method": "r²SCAN", "program": "dft", "energy_above_hull_meV_per_atom": 91, "magnetic_order": "none"}, "notes_on_the_results": {"notes": ["By Löwdin's projections, Ru's d orbitals hold 7.71 electrons. These counts move charge from anions to cations, so they compare only between sites with like neighbours, and to about 0.03 electron."]}, "run_times": {"this_property": ["r²SCAN single point with electric field gradients, 2 runs (5 atoms): 7 s (13×13×13 k-mesh) and 12 s (3,456 k-points) on 4 vCPUs (AMD EPYC).", "r²SCAN single point (5 atoms, 864 k-points): 4 s on 4 vCPUs (AMD EPYC).", "Together these used 92 vCPU-seconds."]}}